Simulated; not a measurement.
{"material": "amorphous As₂₃Ge₅Se₇₂", "nominal_atomic_percent": {"As": 23.0, "Ge": 5.0, "Se": 72.0}, "how_its_cells_were_made": "A learned potential (a NEP) cooled 6 melts of about 100 atoms (starting temperature 1200 K) at 0.7 K/ps, under 0.3 GPa, and another, PET-MAD, annealed them. VASP, in r²SCAN+rVV10 without spin, then relaxed each glass's atoms and volume at 0 K. The melts were cooled under a load, which was chosen to bring six trial glasses near their measured densities. So fast a quench leaves more disorder than a real glass has, and the composition may really crystallise or unmix.", "cell": "Number 1 of 6. One cell's values scatter about the glass's.", "atoms_in_the_cell": {"As": 22, "Ge": 5, "Se": 70}, "structure": {"method": "A learned potential's quench, last relaxed in r²SCAN+rVV10 by our DFT code.", "cubic_cell_side_angstrom": 14.296, "positions_angstrom": {"As": [[10.71, 0.3, 4.0], [10.06, 10.79, 4.01], [8.3, 13.24, 6.8], [10.15, 6.92, 6.68], [2.5, 6.76, 7.98], [1.16, 6.04, 13.12], [6.5, 10.59, 4.14], [5.57, 8.66, 6.71], [1.3, 11.44, 13.68], [9.41, 6.68, 3.36], [6.91, 3.74, 5.28], [2.29, 11.71, 10.32], [6.47, 9.43, 10.93], [7.38, 0.17, 9.85], [10.98, 6.11, 13.54], [13.71, 9.54, 8.39], [10.25, 2.4, 11.03], [3.82, 13.68, 12.66], [1.47, 3.41, 8.4], [7.65, 6.5, 10.36], [8.65, 3.39, 13.35], [5.62, 1.95, 13.7]], "Ge": [[13.08, 6.97, 10.62], [5.13, 1.1, 4.73], [3.89, 12.74, 3.81], [11.19, 11.24, 7.25], [12.26, 13.82, 1.37]], "Se": [[2.02, 7.95, 11.87], [2.95, 5.19, 2.39], [2.16, 1.5, 7.11], [12.18, 2.49, 9.49], [11.05, 8.08, 0.69], [12.03, 4.57, 2.35], [6.14, 13.96, 13.16], [5.01, 8.72, 4.38], [3.68, 11.35, 13.29], [0.52, 2.57, 3.57], [7.22, 4.91, 8.59], [12.83, 13.45, 3.65], [13.39, 4.29, 4.27], [9.22, 10.27, 6.31], [1.21, 10.62, 2.54], [5.05, 4.08, 1.91], [14.21, 5.0, 11.34], [0.61, 12.72, 11.75], [13.85, 13.78, 8.58], [1.16, 12.09, 8.23], [11.72, 10.54, 9.44], [8.03, 8.64, 9.24], [1.62, 5.02, 6.6], [3.9, 13.5, 10.24], [1.95, 8.37, 2.34], [7.48, 2.36, 0.9], [10.87, 7.23, 11.41], [3.23, 4.73, 13.02], [7.78, 1.16, 7.69], [13.41, 1.45, 11.23], [1.51, 3.52, 1.66], [3.69, 0.64, 2.88], [8.3, 9.69, 2.8], [11.37, 7.34, 4.64], [14.04, 0.5, 0.09], [1.92, 11.62, 4.53], [14.2, 8.91, 11.55], [1.95, 8.61, 6.53], [3.67, 3.73, 9.37], [13.08, 10.33, 6.15], [11.85, 2.26, 12.86], [8.08, 6.87, 5.38], [13.35, 8.22, 0.55], [14.25, 7.21, 2.59], [3.61, 9.86, 7.6], [10.57, 1.11, 1.67], [9.54, 0.12, 10.99], [10.73, 13.56, 7.11], [10.5, 4.52, 6.75], [3.02, 2.97, 11.5], [7.66, 12.23, 8.92], [0.02, 0.71, 6.63], [6.45, 5.23, 3.38], [13.06, 7.1, 8.27], [9.04, 12.89, 3.5], [5.46, 7.24, 11.09], [4.79, 6.44, 7.12], [11.49, 11.66, 0.66], [7.88, 9.25, 12.91], [1.32, 13.32, 0.98], [9.36, 12.37, 14.18], [6.7, 3.25, 11.94], [9.85, 4.24, 3.08], [4.61, 3.13, 5.77], [8.61, 5.77, 13.8], [7.39, 1.6, 4.21], [5.32, 11.59, 2.31], [4.89, 13.34, 5.9], [9.16, 11.14, 12.23], [9.56, 4.36, 8.88]]}}, "density": {"method": "The volume that VASP's r²SCAN+rVV10 gave after the learned potential's quench.", "known_error": "It was about 4% under the measured density in 32 chalcogenide glasses and films.", "g_per_cm3": 4.28}, "thermal_conductivity": {"method": "Calculated by the harmonic theory of Allen and Feldman, in r²SCAN+rVV10 without spin, by our plane-wave PAW DFT code. That relaxed the cell's atoms again at its volume, to 0.003 eV/Å, and found its force constants by perturbation theory, at 300 eV and Γ. They were interpolated to 4×4×4 wavevectors, with the long-ranged forces of the Born charges. A mode's diffusivity sums its couplings to the others by the heat flux, and we gave that sum's delta function a Gaussian's standard deviation of 0.38 meV, which is four spacings of the lower half of the modes. The modes have Bose–Einstein statistics, and the structure is frozen at every temperature. Anharmonicity, the long free paths of sound waves, any electrons' heat and a film's interfaces are left out.", "known_error": "It usually reads low, and it failed its check on changes. For about 35 chalcogenide glasses and films at room temperature, it gave a median of about 0.75 of the measured value, and 0.6 to 1.15 for eight in ten. Most bulk selenides read about 0.7, as did Ge₂Sb₂Te₅, the best-measured film, while one laboratory's films and two Te-rich glasses mostly read high. It followed the changes among bulk Ge–Ga–Se glasses, but among like tellurides it did worse than assuming none. Other temperatures are unchecked, and many such glasses soften or crystallise below 600 K.", "cautions": ["Some of these results are doubtful; see the notes after them."], "at_300_k_w_per_m_k": 0.142, "along_x_y_and_z_at_300_k_w_per_m_k": [0.149, 0.157, 0.119], "by_temperature_w_per_m_k": {"100 K": 0.129, "150 K": 0.136, "200 K": 0.139, "250 K": 0.141, "300 K": 0.142, "400 K": 0.142, "500 K": 0.143, "600 K": 0.143}, "notes_on_the_results": {"cautions": ["In this cell, some interpolated modes away from Γ are imaginary, and are left out."]}}, "dielectric_response": {"method": "Perturbation theory in r²SCAN+rVV10 by our DFT code, on one shifted k-point, with the ions' part from the harmonic modes at Γ. One soft mode can dominate that part in a cell.", "known_error": "These weren't checked against measurements, and defect levels in a quenched cell's gap can inflate them. In 99 chalcogenide cells the electronic constant was a median 6% above that of a method in VASP, and the static one 9%.", "electronic_dielectric_constant": 7.38, "static_dielectric_constant": 9.89, "mean_born_charges_e": {"As": 1.86, "Ge": 2.35, "Se": -0.75}}, "run_times": ["r²SCAN+rVV10 relaxation, perturbation theory with a field and Allen–Feldman sums in our DFT code (97 atoms): 949 s on 16 vCPUs (AMD EPYC)."]}